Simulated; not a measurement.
{"material": "Pm-3m TiTc(110) on Pnma SrRuO₃(100)", "family": "joints between two conductors", "design": {"substrate": "SrRuO3", "film": "TiTc", "fit": 1}, "method": "One abrupt interface between two stoichiometric slabs in vacuum, at 0 K, with the film strained to the substrate. Indices are on the axes of each space group's standard setting. Each crystal was relaxed beforehand in r²SCAN+rVV10 in VASP. The learned potential PET-MAD ranked its faces and endings, and with D3 chose the arrangement, and but for magnetic metals and some other magnets set the film's thinning and inner displacements and each slab's far face, which DFT holds as they are. r²SCAN+rVV10 in our DFT code (PAW, 480 eV, dipole correction) relaxed up to 6 Å on each side of the interface, and the same atoms of each slab alone, for up to three pairs of endings. The values are those of the pair with the highest work of separation less the cost of its two cuts, which is the potential's less what the bare slabs gain in DFT.", "check_against_measurements": {"summary": "The works were compared with published values for 30 pairs. The 6 pairs of solid elements, whose values rest on estimated surface energies, were 0.27 J/m² off (root mean square), but the 24 of a metal on a carbide, nitride or boride, mostly measured as liquid drops and then raised by 28% (the median by which the solid metals' calculated surface energies exceed their liquids' measured surface tensions), were 1.3 J/m² too high on average, and their differences hardly beat predicting none (1.15 against 1.26 J/m²). The work functions of 41 faces, nearly all of elements, were 0.31 eV off, and 0.11 eV too low on average. Works between other compounds, and the distance, are unchecked. About a fifth of the library was added after this comparison: most of its magnets, ordered alloys and semimetals, every crystal of over 24 atoms, and those with Pr, Nd or a noble gas.", "properties": {"work of separation": {"bar": "missed, with an error in a change of 1.18 J/m², against a bar of 0.45 and 1.44 for predicting no change", "least_change_taken_as_resolved": "1.45 J/m²"}, "contact potential": {"bar": "missed, with an error in a change of 0.41 eV, against a bar of 0.30 and 0.82 for predicting no change", "least_change_taken_as_resolved": "0.45 eV"}}}, "warnings": ["Nothing tests how far the two crystals would react in time, or whether this interface could be grown. Other faces, endings or oxygen contents can give very different values."], "substrate": {"formula": "SrRuO3", "space_group": "Pnma", "lattice_lengths_A": [5.531, 7.848, 5.568], "face": "(100)", "cells_in_the_ending": 1, "outer_planes_before_relaxing": "O₂, Sr₂Ru₂O₂ at 1.2 Å, O₂ at 2.4 Å, O₂ at 2.8 Å", "on_the_relaxed_bare_face": "each element's outermost atom lies at a depth of 0.0 Å for O, 1.0 Å for Sr and 1.0 Å for Ru", "bare_work_function_eV": 4.93}, "film": {"formula": "TiTc", "space_group": "Pm-3m", "lattice_lengths_A": [3.088, 3.088, 3.088], "face": "(110)", "cells_in_the_ending": 1, "outer_planes_before_relaxing": "TiTc, TiTc at 2.2 Å", "on_the_relaxed_bare_face": "each element's outermost atom lies at a depth of 0.0 Å for Tc and 0.1 Å for Ti", "note": "The lattice lengths are the unstrained crystal's, and the bare levels the strained film's.", "bare_work_function_eV": 4.51}, "fit": "3 cells of TiTc(110) on 1 of SrRuO₃(100), with [1-11] along [001], in 43.7 Å² and 86 atoms; the film is strained by +4.1% and +3.8% in the plane and −4.1% along its normal", "values": {"work_of_separation_J_per_m2": 3.55, "shortest_distance_across_A": 1.93, "contact_potential_eV": -0.42}, "standard_errors": {"work_of_separation_J_per_m2": 0.04, "contact_potential_eV": 0.04}, "definitions": {"work_of_separation_J_per_m2": "The energy to part the interface into two relaxed slabs, with the film still strained.", "shortest_distance_across_A": "The shortest distance between an atom of the substrate and one of the film.", "contact_potential_eV": "The film's work function less the substrate's, on the bare faces that join.", "standard_errors": "Rough allowances for tied endings, a field in a slab, charge in r²SCAN's bands or a semimetal's gap on the k-mesh. They aren't statistical, and leave out the method's own error."}, "search": ["the learned potential PET-MAD, with D3's dispersion, relaxed 32 placings of 3 pairs of endings, and has a work of separation of 3.79 J/m² for this one", "SrRuO₃ ends, before relaxing and in one cell of its face, in O₂, Sr₂Ru₂O₂ at 1.2 Å, O₂ at 2.4 Å, O₂ at 2.8 Å", "TiTc ends, before relaxing and in one cell of its face, in TiTc, TiTc at 2.2 Å", "in the search, ferromagnetic SrRuO₃ kept its bulk's structure throughout"], "other_endings": ["in the same DFT with SrRuO₃ ending in O, O at 0.3 Å, Sr₂Ru₂O₂ at 1.5 Å, O₂ at 2.8 Å (the cut goes through a plane of O₂, and leaves it partly filled, with O), which ranks 0.17 J/m² behind: contact potential −0.49 eV and work of separation 3.47 J/m², with a bare work function of 5.00 eV for SrRuO₃ and Ti–O nearest across (its joined cell's furthest atom, of O, moved 0.49 Å)", "in the same DFT with SrRuO₃ ending in SrRu₂O₂, O₂ at 1.2 Å, O₂ at 1.6 Å, Sr₂Ru₂O₂ at 2.8 Å (the cut goes through a plane of Sr₂Ru₂O₂, and leaves it partly filled, with SrRu₂O₂), which ranks 0.45 J/m² behind: contact potential +1.22 eV and work of separation 3.62 J/m², with a bare work function of 3.29 eV for SrRuO₃ and Ti–O nearest across (its joined cell's furthest atom, of O, moved 1.06 Å; less sure, for the start of a reaction or of mixing)", "another pair of endings ties with the first, in this ranking or in the potential's alone, so its values could have come first"], "bonding": "shortest distance across 1.93 Å (Ti–O, the film's atom first); contacts within 1.17 times their covalent radii and 0.7 Å of both atoms' shortest: Ti–O 6.9 per nm² at 1.93–1.97 Å, Tc–O 9.2 per nm² at 2.15–2.39 Å, Tc–Ru 4.6 per nm² at 2.49–2.94 Å", "structure": {"cell_A": [[5.568, 0.0, 0.0], [0.0, 7.848, 0.0], [0.0, 0.0, 38.4]], "symbols": "O O Sr O Ru Ru O Sr O O O O Sr O Ru Ru O Sr O O O O Sr O Ru Ru O Sr O O O O Sr O Ru Ru O Sr O O O O Sr O Ru Ru O Sr O O Ti Tc Ti Tc Ti Tc Ti Tc Ti Tc Ti Tc Ti Tc Ti Tc Ti Tc Ti Tc Ti Tc Ti Tc Ti Tc Ti Tc Ti Tc Ti Tc Ti Tc Ti Tc", "substrate_atoms": 50, "positions_from_the_learned_potential_A": [[1.23, 4.15, 6.61], [1.23, 7.62, 6.61], [5.55, 1.96, 7.71], [3.09, 5.89, 7.82], [2.78, 0.0, 7.84], [2.78, 3.92, 7.84], [2.48, 1.96, 7.86], [0.02, 5.89, 7.96], [4.34, 3.7, 9.06], [4.34, 0.23, 9.06], [1.55, 4.15, 9.38], [1.55, 7.62, 9.38], [2.8, 1.96, 10.48], [5.26, 5.89, 10.58], [0.0, 0.0, 10.6], [0.0, 3.92, 10.6], [0.31, 1.96, 10.62], [2.77, 5.89, 10.72], [4.01, 3.7, 11.82], [4.01, 0.23, 11.82], [1.23, 4.15, 12.15], [1.23, 7.62, 12.15], [5.55, 1.96, 13.24], [3.09, 5.89, 13.35], [2.78, 0.0, 13.37], [2.78, 3.92, 13.37], [2.48, 1.96, 13.39], [0.02, 5.89, 13.49], [4.34, 3.7, 14.59], [4.34, 0.23, 14.59], [1.55, 4.15, 14.91], [1.55, 7.62, 14.91], [2.8, 1.96, 16.01], [5.26, 5.89, 16.11], [0.0, 0.0, 16.13], [0.0, 3.92, 16.13], [0.31, 1.96, 16.15], [2.77, 5.89, 16.26], [4.01, 3.7, 17.35], [4.01, 0.23, 17.35], [1.23, 4.15, 17.68], [1.23, 7.62, 17.68], [5.55, 1.96, 18.77], [3.09, 5.89, 18.88], [2.78, 0.0, 18.9], [2.78, 3.92, 18.9], [2.48, 1.96, 18.92], [0.02, 5.89, 19.02], [4.34, 3.7, 20.12], [4.34, 0.23, 20.12], [1.85, 6.02, 31.75], [0.92, 0.78, 31.79], [5.56, 7.33, 29.77], [2.78, 7.33, 29.78], [1.85, 6.02, 27.67], [0.92, 0.79, 27.68], [5.56, 7.32, 25.6], [2.78, 7.32, 25.6], [1.81, 6.0, 23.54], [0.96, 0.81, 23.46], [0.04, 7.48, 21.57], [2.79, 7.47, 21.43], [3.71, 0.78, 31.75], [2.78, 3.4, 31.79], [1.85, 2.1, 29.77], [4.64, 2.1, 29.78], [3.7, 0.78, 27.67], [2.78, 3.4, 27.68], [1.85, 2.1, 25.59], [4.64, 2.1, 25.61], [3.7, 0.8, 23.58], [2.78, 3.42, 23.4], [2.07, 2.11, 21.04], [4.66, 2.13, 21.58], [5.56, 3.4, 31.75], [4.64, 6.02, 31.79], [3.71, 4.71, 29.77], [0.92, 4.71, 29.78], [5.56, 3.4, 27.67], [4.64, 6.02, 27.68], [3.7, 4.71, 25.58], [0.92, 4.71, 25.6], [0.01, 3.41, 23.55], [4.62, 6.04, 23.44], [3.4, 4.86, 21.34], [0.82, 4.43, 21.47]], "relaxed_positions_A": [[1.23, 4.15, 6.61], [1.23, 7.62, 6.61], [5.55, 1.96, 7.71], [3.09, 5.89, 7.82], [2.78, 0.0, 7.84], [2.78, 3.92, 7.84], [2.48, 1.96, 7.86], [0.02, 5.89, 7.96], [4.34, 3.7, 9.06], [4.34, 0.23, 9.06], [1.55, 4.15, 9.38], [1.55, 7.62, 9.38], [2.8, 1.96, 10.48], [5.26, 5.89, 10.58], [0.0, 0.0, 10.6], [0.0, 3.92, 10.6], [0.31, 1.96, 10.62], [2.77, 5.89, 10.72], [4.01, 3.7, 11.82], [4.01, 0.23, 11.82], [1.23, 4.15, 12.15], [1.23, 7.62, 12.15], [5.55, 1.96, 13.24], [3.09, 5.89, 13.35], [2.78, 0.0, 13.37], [2.78, 3.92, 13.37], [2.48, 1.96, 13.39], [0.02, 5.89, 13.49], [4.37, 3.73, 14.54], [4.37, 0.21, 14.55], [1.57, 4.14, 14.92], [1.58, 7.63, 14.93], [2.78, 1.97, 15.98], [5.3, 5.9, 16.12], [-0.02, 0.02, 16.11], [-0.02, 3.92, 16.1], [0.28, 1.97, 16.05], [2.75, 5.88, 16.27], [4.0, 3.72, 17.29], [3.99, 0.25, 17.32], [1.17, 4.04, 17.75], [1.16, 7.76, 17.79], [5.4, 2.0, 18.54], [2.99, 5.9, 18.78], [2.67, 0.0, 19.07], [2.63, 4.0, 19.16], [2.33, 2.0, 19.36], [-0.15, 5.88, 18.62], [4.5, 3.83, 20.15], [4.43, 0.24, 20.25], [1.87, 6.0, 31.8], [0.94, 0.77, 31.84], [5.58, 7.32, 29.82], [2.8, 7.31, 29.83], [1.87, 6.0, 27.72], [0.94, 0.77, 27.73], [5.58, 7.31, 25.66], [2.79, 7.31, 25.65], [1.84, 5.96, 23.6], [0.96, 0.75, 23.5], [0.1, 7.33, 21.58], [2.84, 7.39, 21.51], [3.72, 0.77, 31.8], [2.8, 3.39, 31.84], [1.87, 2.08, 29.82], [4.65, 2.08, 29.83], [3.72, 0.77, 27.72], [2.8, 3.39, 27.73], [1.86, 2.08, 25.65], [4.65, 2.09, 25.66], [3.74, 0.8, 23.61], [2.8, 3.38, 23.51], [1.96, 2.08, 21.24], [4.73, 2.13, 21.55], [5.58, 3.39, 31.8], [4.66, 6.0, 31.84], [3.73, 4.7, 29.82], [0.94, 4.7, 29.83], [5.58, 3.39, 27.72], [4.65, 6.0, 27.73], [3.73, 4.69, 25.65], [0.94, 4.69, 25.65], [0.03, 3.39, 23.57], [4.65, 6.03, 23.54], [3.54, 4.77, 21.54], [0.83, 4.54, 21.42]], "largest_force_eV_per_A": 0.067}, "run_times": ["structure search with the learned potential PET-MAD and D3 (86 atoms): 116 s on 16 vCPUs (AMD EPYC).", "r²SCAN+rVV10 relaxation of a slab in our DFT code, 10 runs (36 to 86 atoms): 39 to 3,678 s each on 16 vCPUs (AMD EPYC, Intel Xeon).", "r²SCAN+rVV10 single point of a slab in our DFT code, 7 runs (36 to 86 atoms): 32 to 1,758 s each on 16 vCPUs (AMD EPYC, Intel Xeon)."]}